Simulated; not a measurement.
{"material": "TiGa₃ on c-BN(110)", "family": "contacts to nitride semiconductors", "design": {"semiconductor": "c-BN", "face": "(110)", "contact": "TiGa3"}, "name": "TiGa₃ on c-BN(110)", "semiconductor": "c-BN", "semiconductor_face": "(110)", "contact": "TiGa3", "contact_structure": "relaxed from COD 1533859", "contact_space_group": "I4/mmm", "spin": "none, so any magnetic order is left out", "terminating_element": null, "segregated_element": null, "method": "Periodic cells of alternating semiconductor and contact, each with two interfaces and its own orientation of the contact, which takes the strain. The learned potential PET-MAD chose each cell's endings and arrangement. Our DFT code then relaxed all but the semiconductor's middle in r²SCAN (PAW, 480 eV). A barrier joins r²SCAN's Fermi level to the bulk's HSE06 band edges through the electrostatic potential in that middle, with spin–orbit coupling in the valence edge. It and the interface energy are means of the cell's two interfaces. The interface energy is against the bulk semiconductor and the strained contact, whose strain energy is the learned potential's, at the chemical potentials given, which are in the middle of any range that is left free, and against the pure element for any added atoms. That with no reservoir has each cell at the potentials that favour it least, of those that the two crystals allow. A relaxation has settled once its forces are under 0.12 eV/Å and the next step promises under 0.03 eV, or once they are under 0.35 eV/Å and two steps have gained under 0.03 eV.", "check_against_measurements": {"summary": "This method failed its comparison with measurements on such contacts. Against published electron barriers of 13 contacts on GaN and AlN, it was 1.16 eV off (root mean square), though studies of n-type and p-type layers differ by more than that among themselves. Within one study, the difference between two contacts was 1.00 eV off, which is worse than the 0.42 eV of predicting none. AlGaN₂, BN, most compounds and interface energies are unchecked. That comparison came before the search was made to favour stoichiometric faces, and a rerun of most of its cases was still worse than predicting none. The calculated gaps of GaN and AlN are 3.15 and 5.61 eV, against a measured 3.43 (Liu et al., MRS Proceedings) and 6.02 (Physical Review B 82, 075208, 2010). So these values are this method's, and aren't known to be a real contact's.", "properties": {}}, "notes": ["every interface is clean and at 0 K; the search lets the outer 3 to 4 Å of each crystal mix, which for a reactive metal can take up most or all of the contact, as that may be only 11 Å thick", "the search is short and can miss the lowest arrangement, and the barriers have no image lowering or band bending", "the k-mesh is shifted to leave out the zone's centre, so states at a band's very edge aren't sampled; a negative barrier means that the Fermi level lies in the band, and its size is rough", "VASP supplied the band edges' small steps from the k-mesh to the true extrema, and the spin–orbit shift", "in choosing the cells, any more or less N than a stoichiometric face has was priced at whichever end of the semiconductor's range of chemical potentials favours it least"], "electron_barrier_eV": 2.87, "hole_barrier_eV": 2.91, "hse06_band_gap_eV": 5.78, "interface_energy_J_per_m2": 3.37, "interface_energy_with_no_reservoir_J_per_m2": 3.63, "values_are": "means over the cells", "cells_without_a_result": 0, "barrier_standard_error_eV": 0.14, "barrier_standard_error_is": "from these cells' scatter", "chemical_potentials_against_the_elements_eV": {"B": -1.32, "N": -1.32, "Ti": -0.8, "Ga": -0.27}, "cells": [{"contact_face": "(001)", "contact_strains_percent": [1.9, -3.9], "area_angstrom2": 55.4, "formula": "B96Ga40N96Ti16", "electron_barrier_eV": 3.13, "hole_barrier_eV": 2.65, "interface_energy_J_per_m2": 3.14, "k_mesh": [4, 4, 1], "largest_force_eV_per_angstrom": 0.328, "relaxation_settled": true, "thickest_mixed_layer_angstrom": 0.0, "contact_atoms": 56, "contact_atoms_over_3.6_angstrom_from_the_semiconductors": 40, "structure_from_the_learned_potential": {"lattice_angstrom": [[0.0, 7.227, 0.0], [-7.665, 0.0, 0.0], [-1.937, 0.029, 36.309]], "species": ["Ga", "Ga", "Ga", "Ga", "Ga", "Ga", "Ga", "Ga", "Ga", "Ga", "Ga", "Ga", "Ti", "Ti", "Ti", "Ti", "N", "N", "N", "N", "N", "N", "B", "B", "B", "B", "B", "B", "N", "N", "N", "B", "N", "B", "B", "B", "B", "B", "N", "N", "N", "N", "B", "B", "B", "N", "N", "N", "B", "N", "B", "B", "B", "N", "N", "N", "B", "N", "B", "B", "B", "B", "N", "N", "N", "B", "B", "B", "N", "B", "B", "N", "N", "B", "N", "N", "N", "N", "N", "N", "N", "N", "B", "B", "B", "B", "B", "B", "N", "N", "N", "N", "N", "N", "B", "B", "B", "B", "B", "B", "N", "N", "N", "N", "N", "N", "B", "B", "B", "B", "B", "B", "N", "N", "N", "N", "N", "N", "B", "B", "B", "B", "B", "B", "N", "N", "N", "N", "N", "N", "B", "B", "B", "B", "B", "B", "N", "N", "N", "N", "N", "N", "B", "B", "B", "B", "B", "B", "N", "B", "B", "N", "N", "B", "B", "B", "N", "B", "N", "N", "N", "N", "B", "B", "N", "B", "B", "N", "N", "N", "B", "B", "B", "B", "B", "N", "B", "N", "N", "N", "B", "B", "N", "N", "N", "N", "B", "B", "B", "B", "B", "B", "N", "N", "N", "N", "B", "B", "B", "B", "B", "B", "N", "N", "N", "N", "N", "N", "Ti", "Ti", "Ti", "Ti", "Ga", "Ga", "Ga", "Ga", "Ga", "Ga", "Ga", "Ga", "Ga", "Ga", "Ga", "Ga", "Ti", "Ti", "Ti", "Ti", "Ga", "Ga", "Ga", "Ga", "Ga", "Ga", "Ga", "Ga", "Ga", "Ga", "Ga", "Ga", "Ti", "Ti", "Ti", "Ti", "Ga", "Ga", "Ga", "Ga"], "cartesian_positions_angstrom": [[-2.537, 4.468, -13.817], [-2.537, 0.854, -13.817], [-4.448, 2.684, -13.78], [-4.448, 6.298, -13.78], [-0.626, 2.684, -13.772], [-0.626, 6.298, -13.772], [-6.371, 4.491, -13.728], [-6.371, 0.878, -13.728], [-4.436, 0.897, -11.713], [-4.436, 4.51, -11.713], [-0.633, 4.512, -11.693], [-0.634, 0.898, -11.693], [-2.537, 2.623, -11.635], [-2.538, 6.236, -11.634], [-6.367, 2.772, -11.45], [-6.368, 6.386, -11.452], [-2.554, 2.682, -9.551], [-2.559, 6.293, -9.548], [-5.155, 6.28, -9.536], [-5.154, 2.66, -9.531], [-7.626, 6.272, -9.532], [-7.628, 2.661, -9.533], [-3.843, 1.922, -9.492], [-1.269, 1.914, -9.486], [-3.849, 5.529, -9.491], [-1.27, 5.524, -9.487], [-6.392, 1.878, -9.356], [-6.388, 5.487, -9.358], [-3.834, 0.884, -8.337], [-1.278, 0.878, -8.329], [-3.84, 4.494, -8.337], [-2.555, 0.007, -8.309], [-1.271, 4.493, -8.327], [-2.556, 3.625, -8.314], [-5.115, -0.008, -8.293], [-5.116, 3.606, -8.295], [-7.658, 3.602, -8.293], [-7.664, -0.009, -8.294], [-6.392, 0.858, -8.265], [-6.39, 4.471, -8.263], [-2.551, 6.313, -7.029], [-2.558, 2.704, -7.031], [-3.831, 5.413, -7.014], [-1.281, 1.803, -7.012], [-3.835, 1.803, -7.008], [-5.111, 2.698, -7.014], [-0.008, 2.694, -7.015], [-5.106, 6.31, -7.01], [-1.271, 5.414, -7.007], [-7.666, 6.313, -7.013], [-6.391, 1.798, -6.983], [-6.386, 5.405, -6.975], [-2.552, 3.614, -5.738], [-1.28, 4.52, -5.749], [-3.826, 4.52, -5.754], [-3.834, 0.904, -5.749], [-2.555, 0.001, -5.738], [-1.276, 0.904, -5.752], [-5.107, 3.618, -5.734], [-5.106, -0.002, -5.731], [0.0, 3.613, -5.732], [0.001, 0.002, -5.736], [-6.388, 4.514, -5.734], [-6.385, 0.902, -5.737], [-2.55, 2.708, -4.472], [-3.828, 1.816, -4.466], [-1.274, 1.812, -4.465], [-6.389, 5.422, -4.465], [-5.11, 6.324, -4.467], [-1.279, 5.427, -4.463], [-3.831, 5.422, -4.464], [-2.559, 6.325, -4.469], [-5.107, 2.712, -4.469], [-6.383, 1.813, -4.463], [-0.001, 6.33, -4.471], [-7.664, 2.708, -4.463], [-1.278, 4.517, -3.194], [-1.278, 0.903, -3.194], [-6.387, 4.517, -3.194], [-6.387, 0.903, -3.194], [-3.832, 4.517, -3.194], [-3.832, 0.903, -3.194], [0.0, 0.0, -3.194], [0.0, 3.613, -3.194], [-5.11, 0.0, -3.194], [-5.11, 3.613, -3.194], [-2.555, 0.0, -3.194], [-2.555, 3.613, -3.194], [0.0, 6.323, -1.916], [0.0, 2.71, -1.916], [-5.11, 6.323, -1.916], [-5.11, 2.71, -1.916], [-2.555, 6.323, -1.916], [-2.555, 2.71, -1.916], [-6.387, 1.807, -1.916], [-6.387, 5.42, -1.916], [-3.832, 1.807, -1.916], [-3.832, 5.42, -1.916], [-1.278, 1.807, -1.916], [-1.278, 5.42, -1.916], [-6.387, 0.903, -0.639], [-6.387, 4.517, -0.639], [-3.832, 0.903, -0.639], [-3.832, 4.517, -0.639], [-1.278, 0.903, -0.639], [-1.278, 4.517, -0.639], [-5.11, 3.613, -0.639], [-5.11, 7.227, -0.639], [-2.555, 3.613, -0.639], [-2.555, 7.227, -0.639], [0.0, 3.613, -0.639], [0.0, 7.227, -0.639], [-5.11, 2.71, 0.639], [-5.11, 6.323, 0.639], [-2.555, 2.71, 0.639], [-2.555, 6.323, 0.639], [-7.665, 2.71, 0.639], [-7.665, 6.323, 0.639], [-3.832, 5.42, 0.639], [-3.832, 1.807, 0.639], [-1.278, 5.42, 0.639], [-1.278, 1.807, 0.639], [-6.387, 5.42, 0.639], [-6.387, 1.807, 0.639], [-3.832, 4.517, 1.916], [-3.832, 0.903, 1.916], [-1.278, 4.517, 1.916], [-1.278, 0.903, 1.916], [-6.387, 4.517, 1.916], [-6.387, 0.903, 1.916], [-2.555, 0.0, 1.916], [-2.555, 3.613, 1.916], [0.0, 0.0, 1.916], [0.0, 3.613, 1.916], [-5.11, 0.0, 1.916], [-5.11, 3.613, 1.916], [-2.555, 6.323, 3.194], [-2.555, 2.71, 3.194], [0.0, 6.323, 3.194], [0.0, 2.71, 3.194], [-5.11, 6.323, 3.194], [-5.11, 2.71, 3.194], [-1.278, 1.807, 3.194], [-1.278, 5.42, 3.194], [-6.387, 1.807, 3.194], [-6.387, 5.42, 3.194], [-3.832, 1.807, 3.194], [-3.832, 5.42, 3.194], [-1.277, 4.515, 4.464], [-2.555, 3.614, 4.459], [-2.558, 0.001, 4.46], [-1.277, 0.898, 4.462], [-3.836, 0.902, 4.468], [-7.664, 3.616, 4.464], [-5.111, 3.609, 4.463], [-5.113, 0.002, 4.466], [-3.837, 4.509, 4.465], [-0.0, -0.001, 4.464], [-6.386, 4.512, 4.469], [-6.394, 0.9, 4.47], [-2.558, 2.701, 5.729], [-2.558, 6.314, 5.73], [-3.836, 1.804, 5.73], [-1.274, 5.418, 5.732], [-5.113, 2.705, 5.75], [-1.278, 1.8, 5.729], [-3.836, 5.413, 5.729], [-0.001, 2.705, 5.747], [-7.664, 6.321, 5.747], [-5.112, 6.32, 5.751], [-6.388, 1.802, 5.742], [-6.388, 5.417, 5.741], [-2.553, 3.607, 6.971], [-2.558, -0.008, 6.971], [-5.11, 3.608, 7.008], [-3.835, 0.898, 7.014], [-5.11, 0.002, 7.007], [-3.838, 4.505, 7.012], [-1.276, 4.51, 7.012], [-1.277, 0.889, 7.01], [-0.001, -0.006, 7.008], [-0.002, 3.613, 7.008], [-6.392, 0.898, 7.031], [-6.386, 4.51, 7.031], [-2.552, 6.283, 8.257], [-2.563, 2.67, 8.26], [-1.285, 5.41, 8.293], [-3.829, 1.801, 8.291], [-3.825, 5.418, 8.287], [-1.287, 1.799, 8.29], [-6.387, 1.818, 8.313], [-6.39, 5.43, 8.31], [-5.102, 2.69, 8.334], [-7.673, 6.3, 8.332], [-5.109, 6.302, 8.33], [-0.008, 2.685, 8.325], [-2.563, 3.687, 9.355], [-2.551, 0.074, 9.353], [-5.094, 3.729, 9.486], [-5.1, 0.114, 9.485], [-0.014, 3.719, 9.482], [-0.016, 0.109, 9.487], [-3.79, 0.859, 9.524], [-1.322, 4.468, 9.53], [-3.792, 4.483, 9.529], [-1.316, 0.862, 9.533], [-6.392, 0.871, 9.548], [-6.389, 4.484, 9.544], [-2.549, 4.593, 11.445], [-2.548, 0.979, 11.444], [-6.382, 0.832, 11.635], [-6.382, 4.445, 11.632], [-4.482, 2.72, 11.716], [-4.482, 6.333, 11.716], [-0.617, 6.333, 11.722], [-0.617, 2.719, 11.722], [-2.552, 6.321, 13.731], [-2.552, 2.708, 13.731], [-4.476, 4.51, 13.78], [-4.476, 0.897, 13.78], [-0.63, 4.51, 13.781], [-0.631, 0.897, 13.782], [-6.384, 6.296, 13.821], [-6.384, 2.683, 13.821], [-4.464, 6.286, 15.946], [-0.645, 6.286, 15.945], [-4.464, 2.673, 15.946], [-0.645, 2.672, 15.945], [-2.553, 0.866, 16.002], [-6.386, 0.865, 16.016], [-2.553, 4.48, 16.002], [-6.386, 4.478, 16.016], [-4.47, 0.874, 18.138], [-0.641, 0.874, 18.142], [-4.47, 4.487, 18.138], [-0.641, 4.488, 18.142], [-2.555, 6.293, 18.172], [-6.391, 6.292, 18.174], [-2.555, 2.68, 18.172], [-6.391, 2.679, 18.174], [-6.394, 4.484, 20.36], [-2.55, 4.484, 20.362], [-6.394, 0.87, 20.36], [-2.55, 0.871, 20.362], [-4.47, 6.289, 20.312], [-0.639, 6.291, 20.328], [-4.47, 2.676, 20.312], [-0.639, 2.678, 20.328]]}, "structure_relaxed_in_r2scan": {"lattice_angstrom": [[0.0, 7.227, 0.0], [-7.665, 0.0, 0.0], [-1.915, -0.058, 36.306]], "species": ["Ga", "Ga", "Ga", "Ga", "Ga", "Ga", "Ga", "Ga", "Ga", "Ga", "Ga", "Ga", "Ti", "Ti", "Ti", "Ti", "N", "N", "N", "N", "N", "N", "B", "B", "B", "B", "B", "B", "N", "N", "N", "B", "N", "B", "B", "B", "B", "B", "N", "N", "N", "N", "B", "B", "B", "N", "N", "N", "B", "N", "B", "B", "B", "N", "N", "N", "B", "N", "B", "B", "B", "B", "N", "N", "N", "B", "B", "B", "N", "B", "B", "N", "N", "B", "N", "N", "N", "N", "N", "N", "N", "N", "B", "B", "B", "B", "B", "B", "N", "N", "N", "N", "N", "N", "B", "B", "B", "B", "B", "B", "N", "N", "N", "N", "N", "N", "B", "B", "B", "B", "B", "B", "N", "N", "N", "N", "N", "N", "B", "B", "B", "B", "B", "B", "N", "N", "N", "N", "N", "N", "B", "B", "B", "B", "B", "B", "N", "N", "N", "N", "N", "N", "B", "B", "B", "B", "B", "B", "N", "B", "B", "N", "N", "B", "B", "B", "N", "B", "N", "N", "N", "N", "B", "B", "N", "B", "B", "N", "N", "N", "B", "B", "B", "B", "B", "N", "B", "N", "N", "N", "B", "B", "N", "N", "N", "N", "B", "B", "B", "B", "B", "B", "N", "N", "N", "N", "B", "B", "B", "B", "B", "B", "N", "N", "N", "N", "N", "N", "Ti", "Ti", "Ti", "Ti", "Ga", "Ga", "Ga", "Ga", "Ga", "Ga", "Ga", "Ga", "Ga", "Ga", "Ga", "Ga", "Ti", "Ti", "Ti", "Ti", "Ga", "Ga", "Ga", "Ga", "Ga", "Ga", "Ga", "Ga", "Ga", "Ga", "Ga", "Ga", "Ti", "Ti", "Ti", "Ti", "Ga", "Ga", "Ga", "Ga"], "cartesian_positions_angstrom": [[-2.561, 4.603, -13.744], [-2.561, 0.99, -13.744], [-4.492, 2.796, -13.749], [-4.492, 6.41, -13.75], [-0.626, 2.8, -13.747], [-0.626, 6.414, -13.748], [-6.391, 4.614, -13.781], [-6.391, 1.002, -13.781], [-4.482, 1.013, -11.634], [-4.482, 4.627, -11.635], [-0.622, 4.626, -11.637], [-0.623, 1.014, -11.636], [-2.558, 2.75, -11.571], [-2.558, 6.364, -11.572], [-6.381, 2.908, -11.464], [-6.382, 6.522, -11.465], [-2.556, 2.699, -9.527], [-2.554, 6.318, -9.526], [-5.153, 6.284, -9.535], [-5.154, 2.68, -9.528], [-7.626, 6.286, -9.536], [-7.62, 2.671, -9.532], [-3.843, 1.915, -9.505], [-1.269, 1.914, -9.503], [-3.839, 5.526, -9.505], [-1.272, 5.524, -9.507], [-6.384, 1.861, -9.408], [-6.39, 5.471, -9.408], [-3.834, 0.898, -8.331], [-1.27, 0.896, -8.328], [-3.829, 4.517, -8.322], [-2.552, 0.033, -8.325], [-1.272, 4.514, -8.329], [-2.552, 3.643, -8.325], [-5.114, 0.0, -8.323], [-5.107, 3.619, -8.313], [-7.656, 3.617, -8.32], [-7.656, -0.001, -8.32], [-6.386, 0.872, -8.28], [-6.381, 4.481, -8.279], [-2.551, 6.335, -7.031], [-2.553, 2.715, -7.028], [-3.827, 5.431, -7.021], [-1.277, 1.814, -7.028], [-3.829, 1.814, -7.028], [-5.102, 2.712, -7.013], [-0.004, 2.71, -7.018], [-5.104, 6.329, -7.014], [-1.281, 5.425, -7.027], [-7.671, 6.323, -7.014], [-6.385, 1.816, -7.003], [-6.385, 5.424, -7.004], [-2.55, 3.608, -5.747], [-1.276, 4.516, -5.754], [-3.823, 4.518, -5.749], [-3.832, 0.907, -5.751], [-2.56, -0.005, -5.746], [-1.285, 0.905, -5.75], [-5.1, 3.615, -5.744], [-5.107, 0.005, -5.747], [-0.0, 3.612, -5.748], [-0.01, -0.0, -5.748], [-6.384, 4.512, -5.743], [-6.393, 0.9, -5.741], [-2.56, 2.709, -4.464], [-3.834, 1.81, -4.469], [-1.284, 1.812, -4.469], [-6.393, 5.423, -4.47], [-5.112, 6.33, -4.473], [-1.287, 5.418, -4.473], [-3.836, 5.421, -4.47], [-2.56, 6.324, -4.464], [-5.108, 2.712, -4.468], [-6.39, 1.815, -4.467], [-0.012, 6.328, -4.472], [-7.673, 2.713, -4.469], [-1.278, 4.517, -3.194], [-1.278, 0.903, -3.194], [-6.387, 4.517, -3.194], [-6.387, 0.903, -3.194], [-3.832, 4.517, -3.194], [-3.832, 0.903, -3.194], [0.0, 0.0, -3.194], [0.0, 3.613, -3.194], [-5.11, 0.0, -3.194], [-5.11, 3.613, -3.194], [-2.555, 0.0, -3.194], [-2.555, 3.613, -3.194], [0.0, 6.323, -1.916], [0.0, 2.71, -1.916], [-5.11, 6.323, -1.916], [-5.11, 2.71, -1.916], [-2.555, 6.323, -1.916], [-2.555, 2.71, -1.916], [-6.387, 1.807, -1.916], [-6.387, 5.42, -1.916], [-3.832, 1.807, -1.916], [-3.832, 5.42, -1.916], [-1.278, 1.807, -1.916], [-1.278, 5.42, -1.916], [-6.387, 0.903, -0.639], [-6.387, 4.517, -0.639], [-3.832, 0.903, -0.639], [-3.832, 4.517, -0.639], [-1.278, 0.903, -0.639], [-1.278, 4.517, -0.639], [-5.11, 3.613, -0.639], [-5.11, 7.227, -0.639], [-2.555, 3.613, -0.639], [-2.555, 7.227, -0.639], [0.0, 3.613, -0.639], [0.0, 7.227, -0.639], [-5.11, 2.71, 0.639], [-5.11, 6.323, 0.639], [-2.555, 2.71, 0.639], [-2.555, 6.323, 0.639], [-7.665, 2.71, 0.639], [-7.665, 6.323, 0.639], [-3.832, 5.42, 0.639], [-3.832, 1.807, 0.639], [-1.278, 5.42, 0.639], [-1.278, 1.807, 0.639], [-6.387, 5.42, 0.639], [-6.387, 1.807, 0.639], [-3.832, 4.517, 1.916], [-3.832, 0.903, 1.916], [-1.278, 4.517, 1.916], [-1.278, 0.903, 1.916], [-6.387, 4.517, 1.916], [-6.387, 0.903, 1.916], [-2.555, 0.0, 1.916], [-2.555, 3.613, 1.916], [0.0, 0.0, 1.916], [0.0, 3.613, 1.916], [-5.11, 0.0, 1.916], [-5.11, 3.613, 1.916], [-2.555, 6.323, 3.194], [-2.555, 2.71, 3.194], [0.0, 6.323, 3.194], [0.0, 2.71, 3.194], [-5.11, 6.323, 3.194], [-5.11, 2.71, 3.194], [-1.278, 1.807, 3.194], [-1.278, 5.42, 3.194], [-6.387, 1.807, 3.194], [-6.387, 5.42, 3.194], [-3.832, 1.807, 3.194], [-3.832, 5.42, 3.194], [-1.274, 4.515, 4.468], [-2.554, 3.61, 4.472], [-2.558, -0.003, 4.472], [-1.279, 0.903, 4.47], [-3.839, 0.9, 4.472], [-7.664, 3.61, 4.471], [-5.113, 3.615, 4.469], [-5.116, -0.003, 4.471], [-3.833, 4.516, 4.474], [-0.001, 0.001, 4.469], [-6.391, 4.513, 4.463], [-6.389, 0.9, 4.464], [-2.555, 2.7, 5.75], [-2.549, 6.313, 5.749], [-3.836, 1.801, 5.746], [-1.271, 5.409, 5.747], [-5.111, 2.706, 5.749], [-1.276, 1.797, 5.749], [-3.833, 5.417, 5.748], [-0.004, 2.705, 5.752], [-7.666, 6.318, 5.749], [-5.108, 6.319, 5.753], [-6.389, 1.801, 5.744], [-6.386, 5.414, 5.745], [-2.551, 3.616, 7.011], [-2.549, 0.003, 7.01], [-5.111, 3.627, 7.019], [-3.831, 0.904, 7.017], [-5.108, 0.009, 7.025], [-3.832, 4.52, 7.018], [-1.268, 4.516, 7.018], [-1.268, 0.906, 7.021], [0.005, 0.008, 7.022], [0.003, 3.616, 7.029], [-6.385, 0.909, 7.025], [-6.392, 4.523, 7.027], [-2.551, 6.288, 8.29], [-2.551, 2.674, 8.291], [-1.28, 5.419, 8.318], [-3.824, 1.812, 8.312], [-3.824, 5.423, 8.318], [-1.28, 1.804, 8.324], [-6.386, 1.836, 8.317], [-6.382, 5.45, 8.318], [-5.105, 2.708, 8.325], [-7.665, 6.316, 8.327], [-5.103, 6.321, 8.332], [-0.002, 2.703, 8.335], [-2.553, 3.674, 9.407], [-2.555, 0.061, 9.406], [-5.101, 3.722, 9.506], [-5.102, 0.112, 9.508], [-0.006, 3.723, 9.508], [-0.005, 0.106, 9.505], [-3.79, 0.875, 9.526], [-1.317, 4.483, 9.534], [-3.789, 4.484, 9.529], [-1.315, 0.864, 9.537], [-6.388, 0.901, 9.525], [-6.386, 4.513, 9.524], [-2.554, 4.697, 11.468], [-2.554, 1.085, 11.468], [-6.377, 0.92, 11.574], [-6.377, 4.533, 11.574], [-4.454, 2.8, 11.625], [-4.453, 6.413, 11.625], [-0.647, 6.414, 11.632], [-0.647, 2.8, 11.632], [-2.544, 6.387, 13.784], [-2.544, 2.774, 13.784], [-4.443, 4.57, 13.749], [-4.443, 0.957, 13.749], [-0.643, 4.574, 13.748], [-0.643, 0.961, 13.748], [-6.373, 6.376, 13.746], [-6.373, 2.762, 13.745], [-4.466, 6.359, 15.955], [-0.631, 6.358, 15.939], [-4.466, 2.746, 15.955], [-0.631, 2.744, 15.939], [-2.552, 0.936, 16.009], [-6.379, 0.941, 15.937], [-2.552, 4.549, 16.009], [-6.379, 4.554, 15.937], [-4.471, 0.939, 18.162], [-0.629, 0.937, 18.137], [-4.471, 4.552, 18.162], [-0.629, 4.55, 18.137], [-2.556, 6.356, 18.172], [-6.379, 6.358, 18.148], [-2.556, 2.743, 18.172], [-6.379, 2.745, 18.148], [-6.384, 4.541, 20.356], [-2.554, 4.539, 20.372], [-6.384, 0.928, 20.355], [-2.554, 0.926, 20.372], [-4.471, 6.348, 20.368], [-0.633, 6.345, 20.296], [-4.471, 2.735, 20.368], [-0.633, 2.732, 20.296]]}}, {"contact_face": "(101)", "contact_strains_percent": [3.9, -0.6], "area_angstrom2": 36.9, "formula": "B64Ga20N64Ti8", "electron_barrier_eV": 2.69, "hole_barrier_eV": 3.09, "interface_energy_J_per_m2": 3.48, "rough_electron_barriers_at_the_semiconductors_upper_and_lower_faces_from_the_field_in_its_middle_eV": [2.79, 2.59], "k_mesh": [6, 4, 1], "largest_force_eV_per_angstrom": 0.294, "relaxation_settled": true, "thickest_mixed_layer_angstrom": 0.0, "contact_atoms": 28, "contact_atoms_over_3.6_angstrom_from_the_semiconductors": 17, "structure_from_the_learned_potential": {"lattice_angstrom": [[-5.11, 0.0, 0.0], [-2.555, -7.227, 0.0], [-0.104, -3.198, 33.379]], "species": ["Ga", "Ga", "Ga", "Ga", "Ti", "Ti", "Ga", "Ga", "N", "N", "N", "B", "N", "B", "B", "B", "N", "N", "B", "N", "N", "B", "B", "B", "N", "N", "N", "B", "N", "B", "B", "B", "B", "B", "N", "N", "B", "B", "N", "N", "N", "N", "N", "B", "B", "B", "N", "B", "N", "N", "N", "N", "B", "B", "B", "B", "N", "N", "N", "N", "B", "B", "B", "B", "N", "N", "N", "N", "B", "B", "B", "B", "N", "N", "N", "N", "B", "B", "B", "B", "N", "N", "N", "N", "B", "B", "B", "B", "N", "N", "N", "N", "B", "B", "B", "B", "B", "B", "B", "N", "B", "N", "N", "N", "N", "N", "B", "B", "B", "N", "N", "B", "B", "B", "B", "B", "N", "N", "N", "N", "N", "B", "B", "B", "N", "B", "N", "N", "B", "B", "B", "B", "N", "N", "N", "N", "Ti", "Ti", "Ga", "Ga", "Ga", "Ga", "Ga", "Ga", "Ti", "Ti", "Ga", "Ga", "Ga", "Ga", "Ga", "Ga", "Ti", "Ti", "Ga", "Ga"], "cartesian_positions_angstrom": [[-3.828, -6.63, -13.572], [-5.195, -3.101, -13.558], [-2.848, -1.989, -12.705], [-6.6, -5.607, -12.6], [-5.245, -1.08, -11.748], [-3.97, -4.639, -11.66], [-5.084, -7.146, -11.252], [-1.379, -3.404, -11.22], [-2.559, -4.592, -9.575], [-5.094, -0.956, -9.57], [-5.131, -4.568, -9.56], [-1.264, -1.782, -9.544], [-2.563, -0.952, -9.522], [-3.856, -5.381, -9.464], [-3.835, -1.672, -9.371], [-6.396, -5.29, -9.338], [-3.829, -2.751, -8.329], [-6.39, -6.357, -8.316], [-2.563, -7.239, -8.308], [-1.279, -2.746, -8.307], [-3.834, -6.366, -8.309], [-2.556, -3.623, -8.286], [-5.11, -3.619, -8.296], [-5.102, -7.247, -8.278], [-5.108, -0.916, -7.031], [-2.559, -4.528, -7.02], [-5.103, -4.525, -7.023], [-1.276, -1.814, -7.007], [-2.558, -0.921, -7.016], [-3.832, -5.434, -6.998], [-3.833, -1.81, -6.986], [-6.383, -5.409, -6.984], [-2.556, -7.236, -5.738], [-2.551, -3.615, -5.731], [-3.834, -6.338, -5.738], [-1.276, -2.711, -5.745], [-5.114, -3.62, -5.733], [-5.108, -7.239, -5.737], [-6.386, -6.333, -5.75], [-3.835, -2.723, -5.743], [-5.111, -0.914, -4.475], [-5.109, -4.525, -4.47], [-2.552, -4.526, -4.472], [-3.83, -5.422, -4.46], [-1.277, -1.81, -4.457], [-6.384, -5.425, -4.459], [-2.556, -0.911, -4.474], [-3.832, -1.81, -4.46], [-6.387, -6.323, -3.194], [-3.832, -6.323, -3.194], [-3.832, -2.71, -3.194], [-1.278, -2.71, -3.194], [-5.11, -3.613, -3.194], [-2.555, -3.613, -3.194], [-2.555, 0.0, -3.194], [0.0, 0.0, -3.194], [-5.11, -4.517, -1.916], [-2.555, -4.517, -1.916], [-2.555, -0.903, -1.916], [-5.11, -0.903, -1.916], [-3.832, -1.807, -1.916], [-1.278, -1.807, -1.916], [-3.832, -5.42, -1.916], [-6.387, -5.42, -1.916], [-3.832, -2.71, -0.639], [-1.278, -2.71, -0.639], [-3.832, -6.323, -0.639], [-6.387, -6.323, -0.639], [-2.555, 0.0, -0.639], [0.0, 0.0, -0.639], [-2.555, -3.613, -0.639], [-5.11, -3.613, -0.639], [-2.555, -0.903, 0.639], [-5.11, -0.903, 0.639], [-2.555, -4.517, 0.639], [-5.11, -4.517, 0.639], [-3.832, -5.42, 0.639], [-6.387, -5.42, 0.639], [-1.278, -1.807, 0.639], [-3.832, -1.807, 0.639], [-3.832, -6.323, 1.916], [-6.387, -6.323, 1.916], [-1.278, -2.71, 1.916], [-3.832, -2.71, 1.916], [-2.555, -3.613, 1.916], [-5.11, -3.613, 1.916], [0.0, 0.0, 1.916], [-2.555, 0.0, 1.916], [-2.555, -4.517, 3.194], [-5.11, -4.517, 3.194], [-5.11, -0.903, 3.194], [-2.555, -0.903, 3.194], [-1.278, -1.807, 3.194], [-3.832, -1.807, 3.194], [-6.387, -5.42, 3.194], [-3.832, -5.42, 3.194], [-5.112, -7.232, 4.462], [-2.555, -3.612, 4.459], [-5.108, -3.616, 4.464], [-3.833, -2.714, 4.475], [-2.552, -7.233, 4.464], [-3.832, -6.333, 4.473], [-1.277, -2.717, 4.47], [-6.389, -6.329, 4.475], [-5.104, -4.523, 5.741], [-2.558, -0.919, 5.745], [-3.832, -5.423, 5.731], [-6.38, -5.419, 5.737], [-1.279, -1.817, 5.734], [-2.554, -4.52, 5.749], [-5.117, -0.919, 5.748], [-3.838, -1.813, 5.741], [-5.118, -7.235, 6.986], [-2.555, -7.224, 6.987], [-5.113, -3.62, 6.996], [-2.551, -3.606, 7.003], [-6.393, -6.333, 7.02], [-3.836, -6.342, 7.005], [-1.276, -2.713, 7.017], [-3.835, -2.724, 7.024], [-5.11, -4.566, 8.279], [-3.836, -5.431, 8.259], [-6.381, -5.426, 8.293], [-1.274, -1.819, 8.297], [-2.561, -0.957, 8.31], [-3.852, -1.828, 8.318], [-5.11, -0.916, 8.341], [-2.562, -4.546, 8.334], [-5.11, -7.144, 9.379], [-2.529, -7.058, 9.403], [-2.58, -3.47, 9.424], [-5.114, -3.631, 9.481], [-1.285, -2.764, 9.528], [-3.838, -6.378, 9.534], [-6.345, -6.363, 9.576], [-3.874, -2.772, 9.571], [-4.793, -5.651, 11.283], [-5.485, -2.511, 11.358], [-3.018, -1.106, 12.037], [-2.114, -4.733, 12.145], [-0.374, -0.09, 12.693], [-4.345, -3.841, 13.188], [-5.703, -6.323, 13.81], [-1.851, -2.667, 13.806], [-3.065, -5.394, 14.799], [-4.377, -1.65, 14.718], [-5.603, -4.283, 15.575], [-1.743, -0.645, 15.518], [-6.721, -6.831, 16.424], [-2.925, -3.191, 16.403], [-4.252, -5.778, 17.277], [-5.52, -2.15, 17.248], [-6.782, -4.768, 18.175], [-2.936, -1.17, 18.189], [-4.161, -3.697, 18.967], [-0.323, -0.089, 18.98]]}, "structure_relaxed_in_r2scan": {"lattice_angstrom": [[-5.11, 0.0, 0.0], [-2.555, -7.227, 0.0], [-0.303, -3.281, 33.283]], "species": ["Ga", "Ga", "Ga", "Ga", "Ti", "Ti", "Ga", "Ga", "N", "N", "N", "B", "N", "B", "B", "B", "N", "N", "B", "N", "N", "B", "B", "B", "N", "N", "N", "B", "N", "B", "B", "B", "B", "B", "N", "N", "B", "B", "N", "N", "N", "N", "N", "B", "B", "B", "N", "B", "N", "N", "N", "N", "B", "B", "B", "B", "N", "N", "N", "N", "B", "B", "B", "B", "N", "N", "N", "N", "B", "B", "B", "B", "N", "N", "N", "N", "B", "B", "B", "B", "N", "N", "N", "N", "B", "B", "B", "B", "N", "N", "N", "N", "B", "B", "B", "B", "B", "B", "B", "N", "B", "N", "N", "N", "N", "N", "B", "B", "B", "N", "N", "B", "B", "B", "B", "B", "N", "N", "N", "N", "N", "B", "B", "B", "N", "B", "N", "N", "B", "B", "B", "B", "N", "N", "N", "N", "Ti", "Ti", "Ga", "Ga", "Ga", "Ga", "Ga", "Ga", "Ti", "Ti", "Ga", "Ga", "Ga", "Ga", "Ga", "Ga", "Ti", "Ti", "Ga", "Ga"], "cartesian_positions_angstrom": [[-3.721, -6.536, -13.489], [-5.12, -2.991, -13.537], [-2.732, -1.849, -12.678], [-6.449, -5.518, -12.577], [-5.116, -1.024, -11.686], [-3.9, -4.446, -11.592], [-4.926, -6.995, -11.163], [-1.316, -3.303, -11.2], [-2.576, -4.567, -9.578], [-5.098, -0.902, -9.556], [-5.128, -4.535, -9.533], [-1.256, -1.736, -9.562], [-2.551, -0.911, -9.524], [-3.875, -5.393, -9.512], [-3.839, -1.686, -9.502], [-6.4, -5.273, -9.371], [-3.833, -2.709, -8.337], [-6.397, -6.323, -8.31], [-2.567, -7.215, -8.332], [-1.285, -2.703, -8.309], [-3.842, -6.335, -8.301], [-2.565, -3.594, -8.324], [-5.116, -3.58, -8.316], [-5.11, -7.228, -8.293], [-5.114, -0.898, -7.028], [-2.564, -4.514, -7.027], [-5.117, -4.509, -7.023], [-1.285, -1.798, -7.024], [-2.568, -0.898, -7.014], [-3.841, -5.413, -7.018], [-3.84, -1.8, -7.022], [-6.394, -5.404, -7.003], [-2.561, -7.224, -5.749], [-2.56, -3.606, -5.753], [-3.838, -6.318, -5.745], [-1.281, -2.704, -5.748], [-5.115, -3.609, -5.749], [-5.113, -7.226, -5.74], [-6.392, -6.317, -5.746], [-3.839, -2.706, -5.748], [-5.107, -0.899, -4.472], [-5.112, -4.512, -4.473], [-2.558, -4.511, -4.474], [-3.834, -5.415, -4.466], [-1.273, -1.804, -4.469], [-6.39, -5.414, -4.464], [-2.552, -0.903, -4.466], [-3.832, -1.803, -4.467], [-6.387, -6.323, -3.194], [-3.832, -6.323, -3.194], [-3.832, -2.71, -3.194], [-1.278, -2.71, -3.194], [-5.11, -3.613, -3.194], [-2.555, -3.613, -3.194], [-2.555, 0.0, -3.194], [0.0, 0.0, -3.194], [-5.11, -4.517, -1.916], [-2.555, -4.517, -1.916], [-2.555, -0.903, -1.916], [-5.11, -0.903, -1.916], [-3.832, -1.807, -1.916], [-1.278, -1.807, -1.916], [-3.832, -5.42, -1.916], [-6.387, -5.42, -1.916], [-3.832, -2.71, -0.639], [-1.278, -2.71, -0.639], [-3.832, -6.323, -0.639], [-6.387, -6.323, -0.639], [-2.555, 0.0, -0.639], [0.0, 0.0, -0.639], [-2.555, -3.613, -0.639], [-5.11, -3.613, -0.639], [-2.555, -0.903, 0.639], [-5.11, -0.903, 0.639], [-2.555, -4.517, 0.639], [-5.11, -4.517, 0.639], [-3.832, -5.42, 0.639], [-6.387, -5.42, 0.639], [-1.278, -1.807, 0.639], [-3.832, -1.807, 0.639], [-3.832, -6.323, 1.916], [-6.387, -6.323, 1.916], [-1.278, -2.71, 1.916], [-3.832, -2.71, 1.916], [-2.555, -3.613, 1.916], [-5.11, -3.613, 1.916], [0.0, 0.0, 1.916], [-2.555, 0.0, 1.916], [-2.555, -4.517, 3.194], [-5.11, -4.517, 3.194], [-5.11, -0.903, 3.194], [-2.555, -0.903, 3.194], [-1.278, -1.807, 3.194], [-3.832, -1.807, 3.194], [-6.387, -5.42, 3.194], [-3.832, -5.42, 3.194], [-5.117, -7.225, 4.469], [-2.551, -3.614, 4.474], [-5.105, -3.609, 4.468], [-3.825, -2.706, 4.473], [-2.562, -7.228, 4.471], [-3.838, -6.323, 4.466], [-1.275, -2.708, 4.469], [-6.396, -6.323, 4.467], [-5.106, -4.518, 5.738], [-2.556, -0.902, 5.748], [-3.828, -5.419, 5.743], [-6.383, -5.42, 5.746], [-1.279, -1.808, 5.747], [-2.549, -4.518, 5.755], [-5.113, -0.904, 5.753], [-3.834, -1.804, 5.754], [-5.111, -7.227, 7.016], [-2.553, -7.215, 7.012], [-5.092, -3.612, 7.013], [-2.539, -3.604, 7.03], [-6.388, -6.325, 7.015], [-3.832, -6.321, 7.015], [-1.257, -2.709, 7.014], [-3.818, -2.711, 7.022], [-5.104, -4.54, 8.288], [-3.825, -5.404, 8.299], [-6.373, -5.411, 8.32], [-1.262, -1.804, 8.316], [-2.546, -0.932, 8.317], [-3.837, -1.811, 8.343], [-5.096, -0.895, 8.334], [-2.548, -4.516, 8.34], [-5.112, -7.146, 9.427], [-2.533, -7.056, 9.435], [-2.574, -3.489, 9.526], [-5.093, -3.606, 9.511], [-1.276, -2.744, 9.507], [-3.839, -6.357, 9.529], [-6.347, -6.349, 9.56], [-3.868, -2.73, 9.572], [-4.713, -5.596, 11.276], [-5.615, -2.472, 11.345], [-3.009, -1.011, 11.948], [-2.145, -4.647, 11.935], [-0.297, -0.01, 12.6], [-4.355, -3.764, 13.106], [-5.733, -6.241, 13.74], [-1.881, -2.655, 13.749], [-3.116, -5.353, 14.698], [-4.425, -1.615, 14.628], [-5.677, -4.252, 15.506], [-1.814, -0.623, 15.439], [-6.814, -6.822, 16.351], [-3.046, -3.169, 16.338], [-4.323, -5.763, 17.184], [-5.617, -2.143, 17.187], [-6.849, -4.752, 18.082], [-3.008, -1.159, 18.13], [-4.249, -3.684, 18.887], [-0.414, -0.067, 18.883]]}}, {"contact_face": "(001)", "contact_strains_percent": [1.9, -3.9], "area_angstrom2": 55.4, "formula": "B84Ga38N84Ti17", "electron_barrier_eV": 3.07, "hole_barrier_eV": 2.71, "interface_energy_J_per_m2": 3.23, "rough_electron_barriers_at_the_semiconductors_upper_and_lower_faces_from_the_field_in_its_middle_eV": [2.98, 3.16], "k_mesh": [6, 4, 1], "largest_force_eV_per_angstrom": 0.187, "relaxation_settled": true, "thickest_mixed_layer_angstrom": 0.0, "contact_atoms": 55, "contact_atoms_over_3.6_angstrom_from_the_semiconductors": 40, "structure_from_the_learned_potential": {"lattice_angstrom": [[5.11, 0.0, 0.0], [0.0, 10.84, 0.0], [-1.324, -0.231, 33.299]], "species": ["Ga", "Ga", "Ga", "Ga", "Ga", "Ga", "Ga", "Ga", "Ga", "Ti", "Ga", "Ti", "Ti", "Ga", "Ti", "Ti", "N", "N", "N", "N", "N", "N", "B", "B", "B", "B", "B", "B", "B", "B", "B", "N", "N", "N", "N", "N", "N", "B", "B", "B", "B", "N", "B", "B", "N", "B", "N", "B", "N", "B", "N", "N", "B", "B", "N", "N", "N", "N", "N", "B", "B", "B", "N", "B", "N", "N", "N", "N", "N", "N", "B", "B", "B", "B", "B", "B", "N", "N", "N", "N", "N", "N", "B", "B", "B", "B", "B", "B", "N", "N", "N", "N", "N", "N", "B", "B", "B", "B", "B", "B", "N", "N", "N", "N", "N", "N", "B", "B", "B", "B", "B", "B", "N", "N", "N", "N", "N", "N", "B", "B", "B", "B", "B", "B", "N", "N", "N", "N", "N", "N", "B", "B", "B", "B", "B", "B", "N", "B", "N", "B", "N", "N", "B", "B", "B", "N", "N", "B", "N", "N", "B", "B", "B", "B", "B", "N", "B", "N", "N", "N", "B", "B", "N", "N", "N", "N", "B", "B", "N", "N", "B", "B", "N", "B", "B", "N", "B", "B", "B", "B", "N", "N", "N", "N", "Ga", "Ga", "Ti", "Ti", "Ga", "Ti", "Ti", "Ga", "Ga", "Ga", "Ga", "Ga", "Ga", "Ga", "Ga", "Ti", "Ti", "Ti", "Ti", "Ga", "Ga", "Ga", "Ga", "Ga", "Ga", "Ga", "Ga", "Ga", "Ga", "Ga", "Ga", "Ti", "Ti", "Ti", "Ti", "Ga", "Ga", "Ga", "Ga"], "cartesian_positions_angstrom": [[0.041, 2.643, -12.502], [2.633, 2.642, -12.496], [2.594, 5.372, -12.422], [0.032, 5.374, -12.418], [2.629, 10.795, -12.396], [0.051, 10.794, -12.388], [0.032, 8.084, -12.317], [2.597, 8.088, -12.317], [1.295, 3.786, -10.307], [3.849, 4.023, -10.273], [3.844, 6.667, -10.176], [3.855, 9.433, -10.174], [1.292, 6.598, -10.152], [1.299, 9.591, -10.104], [2.567, 1.398, -10.017], [5.092, 1.406, -10.015], [1.28, 8.052, -8.316], [1.279, 0.884, -8.284], [3.837, 8.162, -8.28], [3.836, 0.869, -8.285], [3.841, 4.469, -8.266], [1.279, 4.53, -8.244], [0.013, 3.683, -8.238], [2.554, 3.689, -8.241], [5.112, 0.018, -8.225], [2.574, 7.308, -8.213], [5.099, 7.307, -8.211], [2.562, 0.02, -8.219], [3.842, 5.418, -7.037], [1.282, 9.008, -7.039], [1.28, 5.43, -7.028], [0.009, 9.911, -7.033], [5.105, 6.308, -7.024], [2.554, 2.685, -7.037], [2.571, 6.307, -7.021], [0.006, 2.689, -7.03], [2.552, 9.91, -7.028], [3.838, 9.028, -7.015], [1.277, 1.805, -7.014], [3.838, 1.81, -7.011], [5.107, 7.22, -5.732], [3.837, 4.509, -5.75], [0.003, 0.002, -5.73], [0.008, 3.615, -5.735], [1.279, 8.119, -5.756], [2.564, 7.223, -5.728], [1.279, 4.518, -5.744], [2.555, 3.613, -5.734], [1.28, 0.902, -5.742], [2.558, 0.001, -5.724], [3.834, 8.13, -5.742], [3.833, 0.902, -5.752], [1.278, 1.802, -4.457], [3.83, 1.796, -4.462], [5.107, 2.702, -4.476], [2.555, 6.328, -4.467], [-0.001, 9.942, -4.468], [2.556, 2.702, -4.472], [2.552, 9.943, -4.465], [1.279, 5.423, -4.46], [3.832, 5.421, -4.464], [1.278, 9.035, -4.464], [-0.001, 6.326, -4.467], [3.83, 9.038, -4.461], [3.832, 4.517, -3.194], [3.832, 8.13, -3.194], [3.832, 0.903, -3.194], [1.278, 4.517, -3.194], [1.278, 8.13, -3.194], [1.278, 0.903, -3.194], [0.0, 7.227, -3.194], [0.0, 0.0, -3.194], [0.0, 3.613, -3.194], [2.555, 7.227, -3.194], [2.555, 0.0, -3.194], [2.555, 3.613, -3.194], [0.0, 6.323, -1.916], [0.0, 9.936, -1.916], [0.0, 2.71, -1.916], [2.555, 6.323, -1.916], [2.555, 9.936, -1.916], [2.555, 2.71, -1.916], [1.278, 9.033, -1.916], [1.278, 1.807, -1.916], [1.278, 5.42, -1.916], [3.832, 9.033, -1.916], [3.832, 1.807, -1.916], [3.832, 5.42, -1.916], [1.278, 8.13, -0.639], [1.278, 0.903, -0.639], [1.278, 4.517, -0.639], [3.832, 8.13, -0.639], [3.832, 0.903, -0.639], [3.832, 4.517, -0.639], [2.555, 0.0, -0.639], [2.555, 3.613, -0.639], [2.555, 7.227, -0.639], [5.11, 0.0, -0.639], [5.11, 3.613, -0.639], [5.11, 7.227, -0.639], [2.555, 9.936, 0.639], [2.555, 2.71, 0.639], [2.555, 6.323, 0.639], [0.0, 9.936, 0.639], [0.0, 2.71, 0.639], [0.0, 6.323, 0.639], [3.832, 1.807, 0.639], [3.832, 5.42, 0.639], [3.832, 9.033, 0.639], [1.278, 1.807, 0.639], [1.278, 5.42, 0.639], [1.278, 9.033, 0.639], [3.832, 0.903, 1.916], [3.832, 4.517, 1.916], [3.832, 8.13, 1.916], [1.278, 0.903, 1.916], [1.278, 4.517, 1.916], [1.278, 8.13, 1.916], [0.0, 3.613, 1.916], [0.0, 7.227, 1.916], [0.0, 0.0, 1.916], [2.555, 3.613, 1.916], [2.555, 7.227, 1.916], [2.555, 0.0, 1.916], [0.0, 2.71, 3.194], [0.0, 6.323, 3.194], [0.0, 9.936, 3.194], [2.555, 2.71, 3.194], [2.555, 6.323, 3.194], [2.555, 9.936, 3.194], [1.278, 5.42, 3.194], [1.278, 9.033, 3.194], [1.278, 1.807, 3.194], [3.832, 5.42, 3.194], [3.832, 9.033, 3.194], [3.832, 1.807, 3.194], [3.829, 0.904, 4.46], [-0.003, 0.001, 4.454], [3.833, 4.51, 4.463], [2.556, 7.231, 4.459], [1.277, 4.514, 4.467], [3.831, 8.131, 4.467], [5.109, 7.226, 4.467], [2.554, 0.004, 4.466], [5.112, 3.611, 4.466], [1.275, 0.903, 4.464], [1.277, 8.13, 4.465], [2.555, 3.614, 4.461], [5.11, 9.934, 5.729], [2.558, 6.325, 5.728], [3.836, 9.038, 5.727], [1.284, 5.416, 5.728], [3.827, 5.41, 5.727], [3.839, 1.804, 5.729], [1.276, 9.036, 5.729], [-0.001, 2.712, 5.744], [1.271, 1.807, 5.729], [2.554, 2.7, 5.745], [5.106, 6.315, 5.764], [2.555, 9.937, 5.763], [0.0, -0.004, 6.987], [2.558, 7.24, 7.008], [1.262, 0.892, 7.014], [3.819, 4.476, 7.015], [3.844, 0.889, 7.017], [1.285, 4.479, 7.022], [-0.006, 3.602, 7.024], [0.004, 7.217, 7.029], [3.844, 8.12, 7.03], [1.273, 8.118, 7.033], [2.556, 3.581, 7.031], [2.552, 0.005, 7.045], [2.554, 6.301, 8.198], [3.812, 5.473, 8.197], [1.297, 5.474, 8.206], [5.108, 9.95, 8.223], [3.848, 9.118, 8.242], [1.255, 9.114, 8.243], [1.224, 1.861, 8.25], [3.879, 1.862, 8.249], [5.11, 6.251, 8.295], [5.106, 2.77, 8.304], [2.551, 2.596, 8.315], [2.549, 9.919, 8.355], [0.003, 0.437, 9.754], [0.002, 7.793, 9.868], [5.108, 4.52, 9.989], [2.556, 0.995, 10.022], [2.555, 3.701, 10.059], [2.556, 6.214, 10.178], [2.554, 9.043, 10.324], [3.851, 2.454, 12.076], [1.257, 2.453, 12.079], [3.842, 10.596, 12.107], [1.271, 10.596, 12.11], [3.83, 7.736, 12.287], [1.271, 5.111, 12.323], [1.283, 7.739, 12.294], [3.838, 5.111, 12.33], [-0.003, 6.538, 14.389], [2.552, 3.737, 14.363], [-0.0, 1.061, 14.255], [2.556, 9.229, 14.311], [5.107, 3.783, 14.396], [2.555, 1.081, 14.284], [5.11, 9.217, 14.405], [2.552, 6.481, 14.434], [3.835, 5.144, 16.543], [1.283, 2.42, 16.515], [3.826, 10.558, 16.507], [1.279, 7.863, 16.548], [1.274, 5.145, 16.548], [3.83, 2.421, 16.52], [1.288, 10.559, 16.51], [3.832, 7.864, 16.55], [-0.003, 9.214, 18.727], [2.547, 6.518, 18.71], [-0.003, 3.785, 18.719], [2.559, 1.048, 18.674], [5.102, 6.506, 18.772], [2.552, 3.784, 18.701], [5.114, 1.068, 18.658], [2.553, 9.204, 18.771]]}, "structure_relaxed_in_r2scan": {"lattice_angstrom": [[5.11, 0.0, 0.0], [0.0, 10.84, 0.0], [-1.31, 0.002, 33.38]], "species": ["Ga", "Ga", "Ga", "Ga", "Ga", "Ga", "Ga", "Ga", "Ga", "Ti", "Ga", "Ti", "Ti", "Ga", "Ti", "Ti", "N", "N", "N", "N", "N", "N", "B", "B", "B", "B", "B", "B", "B", "B", "B", "N", "N", "N", "N", "N", "N", "B", "B", "B", "B", "N", "B", "B", "N", "B", "N", "B", "N", "B", "N", "N", "B", "B", "N", "N", "N", "N", "N", "B", "B", "B", "N", "B", "N", "N", "N", "N", "N", "N", "B", "B", "B", "B", "B", "B", "N", "N", "N", "N", "N", "N", "B", "B", "B", "B", "B", "B", "N", "N", "N", "N", "N", "N", "B", "B", "B", "B", "B", "B", "N", "N", "N", "N", "N", "N", "B", "B", "B", "B", "B", "B", "N", "N", "N", "N", "N", "N", "B", "B", "B", "B", "B", "B", "N", "N", "N", "N", "N", "N", "B", "B", "B", "B", "B", "B", "N", "B", "N", "B", "N", "N", "B", "B", "B", "N", "N", "B", "N", "N", "B", "B", "B", "B", "B", "N", "B", "N", "N", "N", "B", "B", "N", "N", "N", "N", "B", "B", "N", "N", "B", "B", "N", "B", "B", "N", "B", "B", "B", "B", "N", "N", "N", "N", "Ga", "Ga", "Ti", "Ti", "Ga", "Ti", "Ti", "Ga", "Ga", "Ga", "Ga", "Ga", "Ga", "Ga", "Ga", "Ti", "Ti", "Ti", "Ti", "Ga", "Ga", "Ga", "Ga", "Ga", "Ga", "Ga", "Ga", "Ga", "Ga", "Ga", "Ga", "Ti", "Ti", "Ti", "Ti", "Ga", "Ga", "Ga", "Ga"], "cartesian_positions_angstrom": [[0.024, 2.57, -12.49], [2.605, 2.571, -12.481], [2.581, 5.29, -12.413], [0.023, 5.291, -12.41], [2.609, 10.698, -12.4], [0.036, 10.697, -12.41], [0.027, 7.995, -12.331], [2.58, 7.998, -12.329], [1.286, 3.717, -10.282], [3.842, 3.891, -10.331], [3.839, 6.545, -10.168], [3.85, 9.364, -10.2], [1.286, 6.609, -10.132], [1.294, 9.528, -10.064], [2.587, 1.286, -10.033], [5.065, 1.282, -10.036], [1.28, 8.039, -8.326], [1.277, 0.878, -8.275], [3.836, 8.177, -8.27], [3.831, 0.874, -8.241], [3.836, 4.474, -8.291], [1.28, 4.551, -8.251], [0.005, 3.697, -8.244], [2.555, 3.698, -8.244], [5.097, -0.004, -8.22], [2.59, 7.318, -8.232], [5.081, 7.318, -8.231], [2.566, -0.003, -8.218], [3.836, 5.426, -7.06], [1.278, 9.011, -7.022], [1.28, 5.452, -7.038], [0.008, 9.905, -7.016], [5.099, 6.33, -7.035], [2.553, 2.7, -7.042], [2.572, 6.33, -7.035], [0.008, 2.7, -7.042], [2.546, 9.906, -7.016], [3.833, 9.034, -7.008], [1.28, 1.817, -7.038], [3.835, 1.822, -7.038], [5.101, 7.222, -5.74], [3.834, 4.519, -5.756], [0.004, 0.007, -5.737], [0.005, 3.621, -5.754], [1.277, 8.116, -5.748], [2.562, 7.222, -5.741], [1.28, 4.527, -5.745], [2.555, 3.62, -5.754], [1.278, 0.903, -5.742], [2.551, 0.007, -5.735], [3.832, 8.13, -5.729], [3.833, 0.902, -5.743], [1.28, 1.813, -4.472], [3.835, 1.809, -4.473], [5.112, 2.713, -4.473], [2.557, 6.32, -4.469], [-0.002, 9.936, -4.47], [2.558, 2.712, -4.473], [2.549, 9.935, -4.468], [1.279, 5.417, -4.471], [3.832, 5.414, -4.474], [1.274, 9.032, -4.469], [-0.001, 6.318, -4.468], [3.828, 9.034, -4.464], [3.832, 4.517, -3.194], [3.832, 8.13, -3.194], [3.832, 0.903, -3.194], [1.278, 4.517, -3.194], [1.278, 8.13, -3.194], [1.278, 0.903, -3.194], [0.0, 7.227, -3.194], [0.0, 0.0, -3.194], [0.0, 3.613, -3.194], [2.555, 7.227, -3.194], [2.555, 0.0, -3.194], [2.555, 3.613, -3.194], [0.0, 6.323, -1.916], [0.0, 9.936, -1.916], [0.0, 2.71, -1.916], [2.555, 6.323, -1.916], [2.555, 9.936, -1.916], [2.555, 2.71, -1.916], [1.278, 9.033, -1.916], [1.278, 1.807, -1.916], [1.278, 5.42, -1.916], [3.832, 9.033, -1.916], [3.832, 1.807, -1.916], [3.832, 5.42, -1.916], [1.278, 8.13, -0.639], [1.278, 0.903, -0.639], [1.278, 4.517, -0.639], [3.832, 8.13, -0.639], [3.832, 0.903, -0.639], [3.832, 4.517, -0.639], [2.555, 0.0, -0.639], [2.555, 3.613, -0.639], [2.555, 7.227, -0.639], [5.11, 0.0, -0.639], [5.11, 3.613, -0.639], [5.11, 7.227, -0.639], [2.555, 9.936, 0.639], [2.555, 2.71, 0.639], [2.555, 6.323, 0.639], [0.0, 9.936, 0.639], [0.0, 2.71, 0.639], [0.0, 6.323, 0.639], [3.832, 1.807, 0.639], [3.832, 5.42, 0.639], [3.832, 9.033, 0.639], [1.278, 1.807, 0.639], [1.278, 5.42, 0.639], [1.278, 9.033, 0.639], [3.832, 0.903, 1.916], [3.832, 4.517, 1.916], [3.832, 8.13, 1.916], [1.278, 0.903, 1.916], [1.278, 4.517, 1.916], [1.278, 8.13, 1.916], [0.0, 3.613, 1.916], [0.0, 7.227, 1.916], [0.0, 0.0, 1.916], [2.555, 3.613, 1.916], [2.555, 7.227, 1.916], [2.555, 0.0, 1.916], [0.0, 2.71, 3.194], [0.0, 6.323, 3.194], [0.0, 9.936, 3.194], [2.555, 2.71, 3.194], [2.555, 6.323, 3.194], [2.555, 9.936, 3.194], [1.278, 5.42, 3.194], [1.278, 9.033, 3.194], [1.278, 1.807, 3.194], [3.832, 5.42, 3.194], [3.832, 9.033, 3.194], [3.832, 1.807, 3.194], [3.83, 0.904, 4.47], [-0.001, 0.003, 4.462], [3.833, 4.517, 4.469], [2.554, 7.232, 4.465], [1.277, 4.518, 4.471], [3.833, 8.131, 4.475], [5.111, 7.23, 4.471], [2.554, 0.004, 4.474], [5.11, 3.612, 4.468], [1.278, 0.904, 4.469], [1.277, 8.134, 4.476], [2.555, 3.618, 4.465], [5.11, 9.939, 5.73], [2.555, 6.334, 5.731], [3.833, 9.045, 5.75], [1.286, 5.424, 5.737], [3.825, 5.424, 5.735], [3.835, 1.807, 5.741], [1.276, 9.044, 5.752], [-0.002, 2.709, 5.734], [1.273, 1.808, 5.741], [2.555, 2.702, 5.742], [5.112, 6.322, 5.756], [2.554, 9.945, 5.768], [0.0, 0.006, 7.005], [2.556, 7.259, 7.021], [1.267, 0.906, 7.022], [3.817, 4.487, 7.014], [3.842, 0.904, 7.021], [1.292, 4.486, 7.014], [-0.001, 3.613, 7.026], [0.001, 7.229, 7.034], [3.84, 8.13, 7.046], [1.273, 8.129, 7.047], [2.555, 3.591, 7.018], [2.554, 0.024, 7.069], [2.555, 6.306, 8.197], [3.8, 5.474, 8.195], [1.31, 5.474, 8.195], [5.11, 9.954, 8.248], [3.852, 9.114, 8.27], [1.258, 9.114, 8.27], [1.217, 1.88, 8.253], [3.893, 1.88, 8.251], [5.11, 6.224, 8.291], [5.11, 2.78, 8.293], [2.555, 2.601, 8.335], [2.555, 9.934, 8.367], [0.0, 0.456, 9.784], [-0.0, 7.704, 9.933], [5.11, 4.592, 10.014], [2.555, 1.14, 10.064], [2.555, 3.815, 10.003], [2.554, 6.385, 10.191], [2.555, 9.149, 10.376], [3.838, 2.609, 12.137], [1.272, 2.609, 12.137], [3.836, 10.762, 12.193], [1.275, 10.762, 12.193], [3.839, 7.899, 12.352], [1.265, 5.258, 12.327], [1.27, 7.899, 12.351], [3.844, 5.258, 12.328], [-0.0, 6.677, 14.431], [2.555, 3.899, 14.418], [0.0, 1.209, 14.316], [2.555, 9.363, 14.389], [5.11, 3.93, 14.406], [2.555, 1.232, 14.361], [5.11, 9.362, 14.431], [2.555, 6.625, 14.455], [3.83, 5.286, 16.601], [1.281, 2.574, 16.579], [3.825, 10.704, 16.579], [1.279, 7.999, 16.608], [1.277, 5.287, 16.602], [3.83, 2.574, 16.58], [1.286, 10.704, 16.578], [3.828, 7.999, 16.607], [-0.0, 9.351, 18.818], [2.552, 6.651, 18.76], [-0.002, 3.928, 18.784], [2.559, 1.204, 18.755], [5.107, 6.65, 18.805], [2.554, 3.928, 18.799], [5.114, 1.208, 18.772], [2.555, 9.347, 18.854]]}}, {"contact_face": "(112)", "contact_strains_percent": [1.9, -0.1], "area_angstrom2": 55.4, "formula": "B96Ga36N96Ti12", "electron_barrier_eV": 2.58, "hole_barrier_eV": 3.2, "interface_energy_J_per_m2": 3.62, "k_mesh": [6, 4, 1], "largest_force_eV_per_angstrom": 0.269, "relaxation_settled": true, "thickest_mixed_layer_angstrom": 0.0, "contact_atoms": 48, "contact_atoms_over_3.6_angstrom_from_the_semiconductors": 32, "structure_from_the_learned_potential": {"lattice_angstrom": [[5.11, 0.0, 0.0], [0.0, 10.84, 0.0], [0.609, -2.691, 34.47]], "species": ["Ga", "Ga", "Ga", "Ga", "Ga", "Ga", "Ti", "Ti", "Ga", "Ga", "Ti", "Ga", "Ga", "Ga", "Ti", "Ga", "N", "N", "N", "N", "N", "B", "N", "B", "B", "B", "B", "B", "N", "N", "B", "B", "B", "N", "N", "N", "N", "B", "B", "B", "N", "N", "N", "B", "B", "N", "B", "B", "N", "N", "B", "B", "B", "B", "N", "N", "B", "B", "N", "N", "N", "N", "B", "B", "N", "B", "N", "B", "N", "N", "B", "B", "B", "N", "N", "B", "N", "N", "N", "N", "N", "N", "B", "B", "B", "B", "B", "B", "N", "N", "N", "N", "N", "N", "B", "B", "B", "B", "B", "B", "N", "N", "N", "N", "N", "N", "B", "B", "B", "B", "B", "B", "N", "N", "N", "N", "N", "N", "B", "B", "B", "B", "B", "B", "N", "N", "N", "N", "N", "N", "B", "B", "B", "B", "B", "B", "N", "N", "N", "N", "N", "N", "B", "B", "B", "B", "B", "B", "N", "N", "B", "B", "N", "N", "B", "N", "N", "B", "B", "B", "B", "B", "N", "B", "N", "N", "B", "N", "B", "B", "N", "N", "B", "B", "N", "B", "N", "B", "B", "B", "N", "N", "N", "N", "B", "B", "B", "N", "N", "N", "N", "B", "B", "B", "N", "N", "B", "B", "B", "B", "B", "N", "B", "N", "N", "N", "N", "N", "Ga", "Ti", "Ga", "Ga", "Ga", "Ti", "Ga", "Ga", "Ti", "Ti", "Ga", "Ga", "Ga", "Ga", "Ga", "Ga", "Ga", "Ga", "Ga", "Ga", "Ga", "Ga", "Ti", "Ti", "Ga", "Ga", "Ga", "Ga", "Ga", "Ga", "Ti", "Ti"], "cartesian_positions_angstrom": [[3.762, 0.078, -13.934], [3.759, 8.256, -13.9], [1.2, 9.597, -13.925], [3.76, 2.877, -13.879], [1.34, 4.188, -13.917], [3.748, 5.585, -13.835], [1.194, 6.862, -13.762], [1.213, 1.489, -13.683], [3.02, 1.441, -11.752], [0.088, 8.252, -11.639], [2.553, 9.594, -11.668], [0.035, 5.492, -11.596], [0.084, 2.993, -11.569], [0.019, 10.818, -11.502], [2.554, 4.297, -11.485], [2.67, 7.041, -11.471], [2.557, 6.196, -9.596], [2.537, 2.681, -9.56], [2.554, 9.896, -9.558], [0.008, 2.612, -9.529], [0.004, 6.229, -9.526], [1.273, 9.114, -9.524], [0.001, 9.964, -9.511], [1.269, 5.425, -9.491], [3.836, 9.136, -9.487], [3.849, 5.434, -9.478], [3.817, 1.892, -9.415], [1.287, 1.961, -9.285], [3.84, 8.092, -8.35], [1.277, 8.092, -8.348], [5.118, 7.202, -8.334], [2.556, 7.215, -8.331], [2.56, -0.016, -8.306], [3.827, 0.879, -8.3], [1.289, 0.88, -8.284], [3.83, 4.461, -8.291], [1.274, 4.459, -8.287], [5.112, -0.001, -8.278], [-0.005, 3.6, -8.266], [2.553, 3.602, -8.251], [2.556, 6.317, -7.041], [5.114, 6.316, -7.021], [2.564, 9.918, -7.033], [3.84, 9.019, -7.022], [1.282, 9.024, -7.028], [0.002, 9.924, -7.02], [1.277, 5.416, -7.005], [3.839, 5.423, -7.002], [-0.005, 2.69, -7.002], [2.548, 2.709, -6.985], [3.818, 1.805, -6.981], [1.281, 1.808, -6.954], [5.115, 7.226, -5.742], [2.554, 7.226, -5.748], [1.28, 8.129, -5.759], [3.832, 8.12, -5.761], [2.559, -0.017, -5.741], [-0.005, -0.018, -5.73], [3.832, 0.891, -5.739], [1.274, 4.515, -5.736], [3.836, 4.519, -5.737], [1.275, 0.881, -5.731], [2.557, 3.623, -5.712], [-0.001, 3.615, -5.728], [0.001, 6.323, -4.471], [1.279, 9.029, -4.462], [2.554, 6.324, -4.475], [3.833, 9.022, -4.466], [2.558, 9.929, -4.474], [5.107, 9.926, -4.468], [3.831, 1.805, -4.454], [3.834, 5.425, -4.454], [1.279, 5.423, -4.457], [0.001, 2.707, -4.47], [2.551, 2.706, -4.463], [1.278, 1.802, -4.452], [3.832, 4.517, -3.194], [3.832, 8.13, -3.194], [3.832, 0.903, -3.194], [1.278, 4.517, -3.194], [1.278, 8.13, -3.194], [1.278, 0.903, -3.194], [0.0, 7.227, -3.194], [0.0, 0.0, -3.194], [0.0, 3.613, -3.194], [2.555, 7.227, -3.194], [2.555, 0.0, -3.194], [2.555, 3.613, -3.194], [0.0, 6.323, -1.916], [0.0, 9.936, -1.916], [0.0, 2.71, -1.916], [2.555, 6.323, -1.916], [2.555, 9.936, -1.916], [2.555, 2.71, -1.916], [1.278, 9.033, -1.916], [1.278, 1.807, -1.916], [1.278, 5.42, -1.916], [3.832, 9.033, -1.916], [3.832, 1.807, -1.916], [3.832, 5.42, -1.916], [1.278, 8.13, -0.639], [1.278, 0.903, -0.639], [1.278, 4.517, -0.639], [3.832, 8.13, -0.639], [3.832, 0.903, -0.639], [3.832, 4.517, -0.639], [2.555, 0.0, -0.639], [2.555, 3.613, -0.639], [2.555, 7.227, -0.639], [5.11, 0.0, -0.639], [5.11, 3.613, -0.639], [5.11, 7.227, -0.639], [2.555, 9.936, 0.639], [2.555, 2.71, 0.639], [2.555, 6.323, 0.639], [0.0, 9.936, 0.639], [0.0, 2.71, 0.639], [0.0, 6.323, 0.639], [3.832, 1.807, 0.639], [3.832, 5.42, 0.639], [3.832, 9.033, 0.639], [1.278, 1.807, 0.639], [1.278, 5.42, 0.639], [1.278, 9.033, 0.639], [3.832, 0.903, 1.916], [3.832, 4.517, 1.916], [3.832, 8.13, 1.916], [1.278, 0.903, 1.916], [1.278, 4.517, 1.916], [1.278, 8.13, 1.916], [0.0, 3.613, 1.916], [0.0, 7.227, 1.916], [0.0, 0.0, 1.916], [2.555, 3.613, 1.916], [2.555, 7.227, 1.916], [2.555, 0.0, 1.916], [0.0, 2.71, 3.194], [0.0, 6.323, 3.194], [0.0, 9.936, 3.194], [2.555, 2.71, 3.194], [2.555, 6.323, 3.194], [2.555, 9.936, 3.194], [1.278, 5.42, 3.194], [1.278, 9.033, 3.194], [1.278, 1.807, 3.194], [3.832, 5.42, 3.194], [3.832, 9.033, 3.194], [3.832, 1.807, 3.194], [1.281, 8.124, 4.462], [3.835, 8.12, 4.463], [2.557, 7.221, 4.452], [0.006, 7.219, 4.46], [3.828, 4.506, 4.465], [3.831, 0.9, 4.466], [5.108, 0.0, 4.458], [1.275, 0.9, 4.472], [1.278, 4.506, 4.469], [2.555, 0.001, 4.459], [5.109, 3.608, 4.464], [2.554, 3.602, 4.468], [1.277, 9.031, 5.721], [3.835, 9.029, 5.721], [2.556, 6.298, 5.728], [3.835, 5.395, 5.733], [-0.0, 9.93, 5.735], [2.555, 9.929, 5.736], [1.277, 5.395, 5.739], [5.11, 6.298, 5.738], [3.832, 1.792, 5.746], [1.274, 1.794, 5.75], [2.553, 2.688, 5.756], [5.107, 2.694, 5.75], [2.553, 7.224, 6.95], [0.005, 7.221, 6.973], [1.279, 8.116, 6.993], [5.107, -0.002, 6.996], [3.832, 8.113, 7.0], [2.554, -0.002, 7.0], [-0.004, 3.598, 7.012], [2.551, 3.595, 7.019], [3.828, 4.5, 7.026], [3.83, 0.892, 7.032], [1.273, 4.497, 7.038], [1.274, 0.896, 7.048], [1.276, 9.035, 8.244], [3.828, 9.028, 8.262], [3.836, 5.426, 8.278], [2.546, 6.307, 8.287], [5.103, 9.887, 8.289], [2.553, 9.894, 8.286], [0.009, 6.307, 8.297], [1.276, 5.413, 8.304], [1.273, 1.804, 8.332], [3.829, 1.791, 8.339], [5.102, 2.686, 8.348], [2.555, 2.678, 8.351], [2.552, 7.39, 9.285], [0.02, 7.326, 9.4], [5.094, 0.025, 9.47], [5.104, 3.73, 9.484], [2.563, 0.013, 9.494], [3.829, 4.559, 9.514], [2.562, 3.705, 9.523], [3.832, 8.043, 9.531], [3.828, 0.818, 9.53], [1.297, 8.109, 9.55], [1.279, 4.486, 9.554], [1.273, 0.786, 9.598], [1.161, 1.63, 11.482], [1.285, 9.729, 11.482], [3.821, 5.401, 11.507], [3.756, 8.437, 11.568], [3.798, 0.092, 11.601], [1.291, 4.182, 11.668], [3.749, 2.842, 11.65], [0.809, 6.869, 11.76], [2.625, 6.922, 13.685], [2.646, 1.456, 13.778], [0.09, 0.18, 13.838], [2.514, 9.621, 13.914], [0.079, 8.315, 13.872], [2.638, 4.189, 13.933], [0.082, 2.85, 13.912], [0.078, 5.509, 13.937], [1.522, 2.845, 16.123], [1.512, 8.267, 16.099], [1.506, 0.16, 16.1], [1.517, 5.582, 16.112], [4.05, 1.493, 16.111], [3.997, 6.923, 16.095], [4.076, 9.626, 16.105], [4.095, 4.213, 16.138], [2.933, 0.136, 18.357], [2.935, 5.566, 18.363], [2.926, 8.296, 18.364], [2.946, 2.868, 18.369], [0.452, 9.634, 18.364], [0.432, 4.21, 18.372], [0.348, 6.935, 18.332], [0.375, 1.494, 18.376]]}, "structure_relaxed_in_r2scan": {"lattice_angstrom": [[5.11, 0.0, 0.0], [0.0, 10.84, 0.0], [0.55, -2.684, 34.397]], "species": ["Ga", "Ga", "Ga", "Ga", "Ga", "Ga", "Ti", "Ti", "Ga", "Ga", "Ti", "Ga", "Ga", "Ga", "Ti", "Ga", "N", "N", "N", "N", "N", "B", "N", "B", "B", "B", "B", "B", "N", "N", "B", "B", "B", "N", "N", "N", "N", "B", "B", "B", "N", "N", "N", "B", "B", "N", "B", "B", "N", "N", "B", "B", "B", "B", "N", "N", "B", "B", "N", "N", "N", "N", "B", "B", "N", "B", "N", "B", "N", "N", "B", "B", "B", "N", "N", "B", "N", "N", "N", "N", "N", "N", "B", "B", "B", "B", "B", "B", "N", "N", "N", "N", "N", "N", "B", "B", "B", "B", "B", "B", "N", "N", "N", "N", "N", "N", "B", "B", "B", "B", "B", "B", "N", "N", "N", "N", "N", "N", "B", "B", "B", "B", "B", "B", "N", "N", "N", "N", "N", "N", "B", "B", "B", "B", "B", "B", "N", "N", "N", "N", "N", "N", "B", "B", "B", "B", "B", "B", "N", "N", "B", "B", "N", "N", "B", "N", "N", "B", "B", "B", "B", "B", "N", "B", "N", "N", "B", "N", "B", "B", "N", "N", "B", "B", "N", "B", "N", "B", "B", "B", "N", "N", "N", "N", "B", "B", "B", "N", "N", "N", "N", "B", "B", "B", "N", "N", "B", "B", "B", "B", "B", "N", "B", "N", "N", "N", "N", "N", "Ga", "Ti", "Ga", "Ga", "Ga", "Ti", "Ga", "Ga", "Ti", "Ti", "Ga", "Ga", "Ga", "Ga", "Ga", "Ga", "Ga", "Ga", "Ga", "Ga", "Ga", "Ga", "Ti", "Ti", "Ga", "Ga", "Ga", "Ga", "Ga", "Ga", "Ti", "Ti"], "cartesian_positions_angstrom": [[3.756, 0.145, -13.892], [3.738, 8.316, -13.897], [1.186, 9.68, -13.9], [3.765, 2.958, -13.862], [1.345, 4.298, -13.832], [3.746, 5.66, -13.833], [1.194, 6.979, -13.751], [1.199, 1.561, -13.636], [3.095, 1.552, -11.76], [0.039, 8.367, -11.678], [2.561, 9.68, -11.647], [0.03, 5.633, -11.606], [0.14, 3.111, -11.537], [0.1, 10.925, -11.462], [2.575, 4.422, -11.413], [2.585, 7.131, -11.439], [2.552, 6.195, -9.604], [2.536, 2.728, -9.538], [2.557, 9.931, -9.556], [0.007, 2.653, -9.53], [0.001, 6.24, -9.529], [1.276, 9.146, -9.561], [0.006, 9.999, -9.509], [1.258, 5.444, -9.48], [3.845, 9.162, -9.542], [3.852, 5.438, -9.495], [3.81, 1.914, -9.467], [1.287, 1.985, -9.316], [3.837, 8.113, -8.367], [1.288, 8.113, -8.363], [5.118, 7.232, -8.357], [2.56, 7.227, -8.35], [2.564, 0.008, -8.332], [3.823, 0.914, -8.301], [1.293, 0.911, -8.287], [3.834, 4.487, -8.28], [1.273, 4.494, -8.274], [5.11, 0.028, -8.297], [-0.002, 3.62, -8.279], [2.552, 3.628, -8.27], [2.555, 6.329, -7.039], [5.111, 6.334, -7.024], [2.563, 9.936, -7.032], [3.84, 9.034, -7.047], [1.284, 9.035, -7.05], [0.005, 9.944, -7.02], [1.272, 5.432, -7.013], [3.838, 5.432, -7.018], [0.001, 2.709, -6.997], [2.56, 2.717, -6.99], [3.83, 1.815, -7.0], [1.286, 1.822, -6.98], [5.107, 7.236, -5.759], [2.555, 7.23, -5.757], [1.279, 8.131, -5.764], [3.828, 8.135, -5.76], [2.556, -0.005, -5.751], [0.0, -0.006, -5.74], [3.832, 0.898, -5.743], [1.279, 4.527, -5.735], [3.833, 4.524, -5.739], [1.278, 0.902, -5.738], [2.556, 3.624, -5.732], [0.001, 3.625, -5.735], [0.0, 6.331, -4.473], [1.276, 9.029, -4.476], [2.558, 6.326, -4.471], [3.826, 9.032, -4.473], [2.55, 9.935, -4.475], [5.107, 9.93, -4.469], [3.834, 1.806, -4.466], [3.836, 5.425, -4.468], [1.277, 5.428, -4.465], [-0.0, 2.712, -4.468], [2.556, 2.711, -4.465], [1.277, 1.808, -4.46], [3.832, 4.517, -3.194], [3.832, 8.13, -3.194], [3.832, 0.903, -3.194], [1.278, 4.517, -3.194], [1.278, 8.13, -3.194], [1.278, 0.903, -3.194], [0.0, 7.227, -3.194], [0.0, 0.0, -3.194], [0.0, 3.613, -3.194], [2.555, 7.227, -3.194], [2.555, 0.0, -3.194], [2.555, 3.613, -3.194], [0.0, 6.323, -1.916], [0.0, 9.936, -1.916], [0.0, 2.71, -1.916], [2.555, 6.323, -1.916], [2.555, 9.936, -1.916], [2.555, 2.71, -1.916], [1.278, 9.033, -1.916], [1.278, 1.807, -1.916], [1.278, 5.42, -1.916], [3.832, 9.033, -1.916], [3.832, 1.807, -1.916], [3.832, 5.42, -1.916], [1.278, 8.13, -0.639], [1.278, 0.903, -0.639], [1.278, 4.517, -0.639], [3.832, 8.13, -0.639], [3.832, 0.903, -0.639], [3.832, 4.517, -0.639], [2.555, 0.0, -0.639], [2.555, 3.613, -0.639], [2.555, 7.227, -0.639], [5.11, 0.0, -0.639], [5.11, 3.613, -0.639], [5.11, 7.227, -0.639], [2.555, 9.936, 0.639], [2.555, 2.71, 0.639], [2.555, 6.323, 0.639], [0.0, 9.936, 0.639], [0.0, 2.71, 0.639], [0.0, 6.323, 0.639], [3.832, 1.807, 0.639], [3.832, 5.42, 0.639], [3.832, 9.033, 0.639], [1.278, 1.807, 0.639], [1.278, 5.42, 0.639], [1.278, 9.033, 0.639], [3.832, 0.903, 1.916], [3.832, 4.517, 1.916], [3.832, 8.13, 1.916], [1.278, 0.903, 1.916], [1.278, 4.517, 1.916], [1.278, 8.13, 1.916], [0.0, 3.613, 1.916], [0.0, 7.227, 1.916], [0.0, 0.0, 1.916], [2.555, 3.613, 1.916], [2.555, 7.227, 1.916], [2.555, 0.0, 1.916], [0.0, 2.71, 3.194], [0.0, 6.323, 3.194], [0.0, 9.936, 3.194], [2.555, 2.71, 3.194], [2.555, 6.323, 3.194], [2.555, 9.936, 3.194], [1.278, 5.42, 3.194], [1.278, 9.033, 3.194], [1.278, 1.807, 3.194], [3.832, 5.42, 3.194], [3.832, 9.033, 3.194], [3.832, 1.807, 3.194], [1.277, 8.127, 4.463], [3.831, 8.131, 4.465], [2.556, 7.226, 4.462], [-0.003, 7.227, 4.466], [3.834, 4.51, 4.47], [3.832, 0.906, 4.468], [5.11, 0.006, 4.467], [1.277, 0.908, 4.472], [1.278, 4.511, 4.471], [2.554, 0.004, 4.468], [5.113, 3.608, 4.476], [2.555, 3.609, 4.474], [1.27, 9.037, 5.731], [3.83, 9.039, 5.736], [2.555, 6.314, 5.736], [3.836, 5.408, 5.745], [-0.004, 9.942, 5.735], [2.549, 9.936, 5.734], [1.277, 5.409, 5.748], [5.113, 6.315, 5.74], [3.833, 1.808, 5.755], [1.278, 1.806, 5.762], [2.554, 2.708, 5.76], [5.112, 2.707, 5.76], [2.548, 7.235, 6.978], [0.003, 7.232, 6.998], [1.276, 8.131, 6.99], [5.101, 0.008, 7.015], [3.83, 8.126, 7.0], [2.56, 0.009, 7.007], [-0.002, 3.61, 7.044], [2.545, 3.611, 7.049], [3.828, 4.514, 7.022], [3.83, 0.913, 7.025], [1.271, 4.517, 7.034], [1.275, 0.902, 7.044], [1.278, 9.044, 8.269], [3.832, 9.041, 8.278], [3.835, 5.445, 8.295], [2.543, 6.328, 8.289], [5.108, 9.905, 8.279], [2.554, 9.914, 8.269], [0.011, 6.332, 8.298], [1.269, 5.429, 8.332], [1.271, 1.809, 8.348], [3.825, 1.809, 8.358], [5.102, 2.694, 8.369], [2.547, 2.691, 8.364], [2.547, 7.403, 9.318], [0.021, 7.332, 9.466], [5.088, 0.015, 9.493], [5.096, 3.745, 9.538], [2.573, 0.02, 9.479], [3.826, 4.579, 9.507], [2.556, 3.727, 9.561], [3.826, 8.075, 9.527], [3.829, 0.818, 9.533], [1.297, 8.144, 9.538], [1.275, 4.51, 9.554], [1.279, 0.774, 9.603], [1.25, 1.719, 11.439], [1.257, 9.848, 11.412], [3.722, 5.52, 11.46], [3.691, 8.544, 11.53], [3.801, 0.226, 11.604], [1.266, 4.269, 11.642], [3.789, 2.963, 11.684], [0.737, 6.984, 11.751], [2.629, 7.002, 13.622], [2.64, 1.574, 13.76], [0.096, 0.255, 13.822], [2.498, 9.733, 13.832], [0.068, 8.399, 13.848], [2.63, 4.279, 13.896], [0.086, 2.912, 13.904], [0.063, 5.585, 13.883], [1.496, 2.946, 16.1], [1.487, 8.357, 16.058], [1.474, 0.231, 16.083], [1.491, 5.677, 16.058], [4.003, 1.578, 16.092], [3.982, 7.003, 16.028], [4.033, 9.699, 16.058], [4.06, 4.299, 16.103], [2.891, 0.222, 18.328], [2.888, 5.667, 18.3], [2.885, 8.39, 18.326], [2.909, 2.944, 18.321], [0.381, 9.711, 18.342], [0.394, 4.298, 18.323], [0.309, 7.027, 18.275], [0.358, 1.56, 18.348]]}}], "notes_on_the_results": {"notes": ["the search could add or remove atoms at the chemical potentials given, as if from a reservoir, and the interface energy includes what that gained; had the two crystals been their only source, with pure elements left over, the same cells would give 3.63 J/m², or less if those elements reacted in turn"]}, "run_times": ["structure search with the learned potential PET-MAD, 4 runs (156 to 248 atoms): 743 to 1,563 s each on 16 vCPUs (AMD EPYC).", "r²SCAN relaxation in our DFT code, 4 runs (156 to 248 atoms): 311 to 2,451 s each on 16 vCPUs (Intel Xeon).", "r²SCAN single point in our DFT code (248 atoms): 1,628 s on 16 vCPUs (Intel Xeon).", "r²SCAN single point in our DFT code, 3 runs (156 to 240 atoms): 133 to 527 s each on 16 vCPUs (Intel Xeon)."]}